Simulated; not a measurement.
{"formula": "Cs2B12Br12", "space_group": "R-3", "property": "effective masses", "method": {"name": "r²SCAN+rVV10 without spin–orbit coupling or phonons, as the bare bands' conductivity masses, averaged over each edge's carriers at 300 K", "program": "The DFT code and BoltzTraP2 26.3.1", "known_error": "In our tests against HSE06 with spin–orbit coupling, r²SCAN's mean masses were 8% off for the electrons of 12 semiconductors and 13% off for the holes of nine, which were mostly too light."}, "notes": ["A carrier's mass is the harmonic mean over directions.", "The distance to the next band is the least at one k-point, among the states within 0.1 eV of the edge.", "Coordinates of k are in the reciprocal axes of the conventional cell.", "The remaining notes are on the crystal's structure and ground state.", "The gap in r²SCAN+rVV10 is typically 20 to 30% too narrow, by our tests."], "caution": "The crystal's structure or ground state is in some doubt; see the notes after the results.", "values": {"electron_mass_mₑ": 0.62, "electron_masses_by_direction_mₑ": {"in the ab plane": 0.67, "along c": 0.53}, "electron_density_of_states_mass_mₑ": 0.59, "effective_density_of_conduction_states_at_300_K_per_cm3": 1.1e+19, "conduction_bottom_at": "Γ", "distance_to_the_next_conduction_band_eV": 2.19, "hole_mass_mₑ": 2.2, "hole_masses_by_direction_mₑ": {"in the ab plane": 2.7, "along c": 1.6}, "hole_density_of_states_mass_mₑ": 2.2, "effective_density_of_valence_states_at_300_K_per_cm3": 8.3e+19, "valence_top_at": "zone-boundary point k = (0, 0, 1.5)", "distance_to_the_next_valence_band_eV": 0.0}, "structure": {"cell": {"a": 9.692, "c": 22.822}, "sites": [["Cs", "6c", 0, 0, 0.088], ["B", "18f", 0.0283, 0.1178, 0.5591], ["B", "18f", 0.0456, 0.1895, 0.4858], ["Br", "18f", 0.0245, 0.7635, 0.2018], ["Br", "18f", 0.0556, 0.2505, 0.6275]], "relaxed_in": "r²SCAN+rVV10", "starting_structure": "a calculated one from the Materials Cloud three-dimensional crystals database, as copied in the data set Massive Atomic Diversity"}, "ground_state": {"method": "r²SCAN+rVV10", "program": "dft", "energy_above_hull_meV_per_atom": 13, "magnetic_order": "none"}, "notes_on_the_results": {"notes": ["The remaining notes are on the crystal's structure and ground state.", "The crystal lies 13 meV per atom above another structure of this formula, one from the Materials Project in space group R-3 too but with its atoms arranged differently."]}, "run_times": {"this_property": ["r²SCAN+rVV10 single point with band energies, 5 runs (26 atoms, 16 k-points): from 9 s (bands at 18 k-points) to 63 s (bands at 320 k-points) on 16 vCPUs (AMD EPYC), summing to 2.9 min.", "BoltzTraP2, band interpolation and Boltzmann transport (26 atoms, 7 bands, 392 irreducible k-points): 4 s on 4 vCPUs (Intel Xeon).", "Together these used 47 vCPU-minutes."]}}